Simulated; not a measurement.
{"formula": "MgSc2Te4", "space_group": "Fd-3m", "property": "relaxed structure and formation energy", "method": {"name": "r²SCAN+rVV10", "program": "dft", "known_error": "On compounds with a large volume per atom in our tests, it missed measured formation enthalpies by 0.06 eV per atom and volumes by 1.7% on average. Its competing phases and elements may have used any of our builds. Put on one zero, their energies agreed within 0.13 meV per atom in nine of ten, but about one magnetic run in fifty ended in another state."}, "notes": ["A learned potential took the relaxation's first steps, and DFT finished it. No distortion of lower symmetry was looked for, except any that an order of spins or orbitals brings, so the crystal may be unstable against one.", "The values with spin–orbit coupling rest on a further run, with no atom moved. All the others leave it out.", "The hull is built from a list of measured and predicted phases of these elements, in the same method. Most of those were relaxed by a learned potential and then loosely by DFT, which in a few left the potential's cell as it was.", "In our tests the cohesive energies of 22 transition metals missed by 0.4 eV per atom on average, and a compound carries its elements' errors in proportion.", "The formation energy is relative to hcp Mg, hcp Sc (ferromagnetic in r²SCAN+rVV10, unlike the real metal; the moments lower that metal by about 40 meV per Sc atom) and trigonal Te.", "Without spin–orbit coupling, a narrow gap in r²SCAN+rVV10 of a compound of Sb, Te, Hg or Tl can be too wide as well as too narrow.", "With spin–orbit coupling a gap in r²SCAN+rVV10 is usually too narrow, so it needn't be nearer the real one than the gap without."], "structure": {"origin_choice": 2, "cell": {"a": 12.054}, "sites": [["Mg", "8a", 0.125, 0.125, 0.125], ["Sc", "16d", 0.5, 0.5, 0.5], ["Te", "32e", 0.2573, 0.2573, 0.2573]], "relaxed_in": "r²SCAN+rVV10", "before_relaxation": {"source": "a calculated one, made by putting other elements into a structure from the Materials Project or the Crystallography Open Database and relaxing it with the learned potential PET-OMat", "space_group": "Fd-3m", "origin_choice": 2, "cell": {"a": 12.156}, "sites": [["Mg", "8a", 0.125, 0.125, 0.125], ["Sc", "16d", 0.5, 0.5, 0.5], ["Te", "32e", 0.2578, 0.2578, 0.2578]]}}, "values": {"formation_energy_eV_per_atom": -1.316, "energy_above_hull_meV_per_atom": 8, "cohesive_energy_eV_per_atom": 4.21, "band_gap_eV": 0.74, "gap_is_direct": true, "least_direct_gap_eV": 0.74, "density_g_per_cm3": 4.74, "volume_Å3_per_atom": 31.28, "magnetic_order": "none", "formation_energy_with_spin_orbit_eV_per_atom": -1.306, "band_gap_with_spin_orbit_eV": 0.45, "least_direct_gap_with_spin_orbit_eV": 0.45, "dimensions_of_bonding": 3, "is_polar": false, "nearest_neighbours_Å": {"Mg–Te": 2.76, "Sc–Te": 2.93}, "neighbours": {"Mg": "4 Te at 2.76 Å [MgTe₄ tetrahedron]", "Sc": "6 Te at 2.93 Å [ScTe₆ octahedron, angles 87 to 93°]", "Te": "1 Mg at 2.76 Å and 3 Sc at 2.93 Å"}, "lowest_mixture_of_other_formulas": [{"formula": "Sc2Te3", "space_group": "Fddd", "share_of_atoms": 0.714, "formation_energy_eV_per_atom": -1.442, "structure_is_from": "the Materials Project"}, {"formula": "MgTe", "space_group": "P6_3mc", "share_of_atoms": 0.286, "formation_energy_eV_per_atom": -1.029, "structure_is_from": "the Materials Project"}], "energy_above_that_mixture_meV_per_atom": 8}, "notes_on_the_results": {"notes": ["Through its 4 Te, Mg shares corners with 12 Sc. Through its 6 Te, Sc shares edges with 6 Sc, and corners with 6 Mg.", "Learned potentials relaxed some other structures of this formula and put them higher, and DFT didn't calculate them. The nearest is in space group Pnma, and is estimated to lie about 105 meV per atom higher.", "The relaxed crystal is itself among the listed phases, one built by analogy with a form of MgSc₂Se₄.", "No moments survive from a start with parallel spins.", "The band gap is direct, at Γ."]}, "run_times": {"relaxation_and_ground_state": ["The learned potential PET-MAD, first guess at the structure, which DFT may not use (14 atoms): 13 s on 4 vCPUs (AMD EPYC).", "r²SCAN+rVV10 single point, 4 runs (14 atoms): from 9 s (3×3×3 k-mesh) to 16 s (5×5×5 k-mesh) on 4 vCPUs (AMD EPYC), summing to 52 s.", "r²SCAN+rVV10 relaxation (14 atoms, 4×4×4 k-mesh, 5 steps): 10 s on 16 vCPUs (AMD EPYC).", "r²SCAN+rVV10 single point with band energies (14 atoms, 4×4×4 k-mesh, bands at 32 k-points): 11 s on 16 vCPUs (AMD EPYC).", "r²SCAN+rVV10 single point with band energies (14 atoms, 4×4×4 k-mesh, bands at 2 k-points): 11 s on 4 vCPUs (AMD EPYC).", "r²SCAN+rVV10+SOC single point with band energies, 2 runs (14 atoms, 3×3×3 k-mesh): 10 s (bands at 6 k-points) and 11 s (with a search for the band edges over many further k-points) on 16 vCPUs (AMD EPYC).", "Together these used 16 vCPU-minutes."]}}